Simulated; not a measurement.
{"material": "amorphous SiO₂/largely crystalline HfO₂ with an oxide layer of 50% Cs and 50% Tl", "family": "dipole layers between amorphous silica and largely crystalline hafnia", "design": {"dopant": "Tl", "codopant": "Cs", "share": 50}, "added_cations_1e14_per_cm2": {"Cs": 3.63, "Tl": 3.63}, "method": "Learned potentials made this structure. NEP89 quenched the two films, and PET-MAD relaxed them, and then, with every mass set to 25 u, melted the middle of the stack at 5000 K, held it at 3200 K for 4.5 ps, cooled it to 1400 K in 9 ps and then to 100 K, and relaxed it. r²SCAN at 500 eV (PAW, Γ point, dipole correction) then relaxed it for up to 12 steps, towards 0.12 eV/Å. Atoms tagged 0 stayed where the potentials put them, and those tagged 2 moved as one body. The undoped stacks' and crystalline oxides' values were calculated beforehand in the DFT code, with the same PAW files. A threshold shift is the vacuum step of a blank, which is the same stack with a layer of HfO₂, less this stack's.", "check_against_measurements": "This method missed its check: for six elements, differences between mean shifts were 0.32 V off, where 0.25 was allowed and predicting no change gives 0.44. That supports a large change's direction, and not its size. The other quantities are unchecked. No measured shift was compared for Cs. No measured shift was compared for Tl.", "limits": "There is no silicon channel, gate metal or fixed charge, and the layer was put at the interface by hand. The potentials have no explicit long-range electrostatics. PET-MAD's energies favour large dipoles more than r²SCAN's do, so it probably exaggerates differences between layers. The slab's free faces can set its gap. The melt's height is fixed by an assumed volume for each oxide, which the added thickness mostly repeats.", "note": "This is one small glass. Its step scatters from glass to glass by 0.6 to 1.2 V, depending on the layer, so only the mean of many is a prediction. A state's shares are as the DFT code divides it among the atoms, and another division would give other shares.", "zero_of_the_shifts": "The blank only adds HfO₂ to HfO₂, which should shift nothing, yet its vacuum step lies 0.26 ± 0.05 V from that of the stack with no layer, for an unknown cause. So the zero of these shifts is unsure by about that much, and those from the blank were mostly more negative than the measured ones.", "threshold_shift_of_all_cells_V": {"mean": -1.722, "standard_error": 0.103, "cells": 122, "mean_from_the_stack_with_no_layer": -1.457}, "r2SCAN": {"vacuum_step_hafnia_less_silica_eV": -0.218, "slab_gap_eV": 2.946, "highest_filled_state_shares": {"O": 0.68, "Si": 0.02, "Hf": 0.03, "Cs": 0.01, "Tl": 0.27}, "lowest_empty_state_shares": {"O": 0.23, "Si": 0.01, "Hf": 0.02, "Cs": 0.07, "Tl": 0.67}, "threshold_shift_V": -1.059, "largest_force_left_eV_per_angstrom": 0.355, "dopants": {"Cs": {"effective_coordination_number": 5.59, "oxygen_bond_angstrom": 3.142, "share_of_its_oxygens_on_Si": 0.71, "share_of_its_oxygens_on_Hf": 0.57}, "Tl": {"effective_coordination_number": 2.71, "oxygen_bond_angstrom": 2.477, "share_of_its_oxygens_on_Si": 0.3, "share_of_its_oxygens_on_Hf": 0.8}}, "Si_O_Si_bridges": 43, "oxygens_on_one_Si": 10, "O_O_bonds": 0}, "structure_from_the_learned_potentials": {"cell_angstrom": [10.5, 10.5, 30.0], "elements": "O O O O O O Si O Si Si Si O O O O O Si Si Si O O O O O O Si Si Si O O O Si O O O O Si O O O O Si O O O O Si Si O O Si Si O O Si O O O O O Si Si Si Si O O O Si O O O Si O O Hf O O Hf Hf Hf O O O Hf O O O O Hf O O O Hf O O Hf O O O O Hf O Hf O O Hf O O O O O O Hf Hf Hf O Hf Hf O O O Hf Hf O Hf O O O Hf O Hf O O O O O O O O Hf Hf O O Hf O O O O Cs Tl Tl Tl Cs Tl Cs Cs", "tags": "010001100100101110101101100111011110100001101111011100001100000110101010222211121121122122122121222111221222211122111111122211121211212121222211111111111111", "positions_angstrom": [[2.609, 7.785, 8.388], [9.17, 7.341, 14.911], [5.663, 5.964, 8.605], [4.306, 8.141, 6.44], [8.296, 1.01, 6.276], [7.681, 7.875, 12.349], [8.174, 0.044, 11.282], [8.242, 5.737, 7.6], [5.286, 4.387, 8.539], [1.495, 3.719, 11.788], [10.488, 8.053, 6.554], [6.395, 3.799, 7.529], [4.105, 0.667, 12.923], [2.153, 3.563, 5.82], [5.689, 3.828, 10.007], [1.341, 9.669, 9.586], [4.205, 1.876, 11.928], [8.825, 5.439, 6.114], [1.264, 8.076, 9.25], [3.838, 4.085, 7.877], [4.646, 1.248, 10.382], [5.27, 3.115, 12.35], [0.274, 1.742, 6.11], [1.457, 5.226, 12.413], [0.908, 5.817, 15.361], [6.728, 1.001, 6.607], [0.624, 3.317, 6.354], [0.281, 7.199, 14.871], [7.784, 6.9, 9.869], [9.563, 9.906, 10.641], [6.477, 1.127, 8.234], [5.66, 0.351, 9.42], [2.75, 2.758, 12.124], [6.787, 10.198, 10.443], [6.495, 5.665, 11.771], [6.797, 8.0, 7.624], [0.479, 3.208, 9.394], [1.538, 8.068, 6.036], [9.853, 0.628, 8.304], [2.889, 5.972, 6.364], [6.051, 10.086, 6.183], [0.489, 6.509, 11.973], [9.504, 3.666, 9.9], [4.785, 4.361, 5.46], [10.113, 0.85, 17.449], [0.771, 1.676, 9.952], [9.108, 3.005, 11.326], [0.1, 0.208, 9.66], [9.567, 6.902, 5.816], [1.585, 4.044, 10.207], [8.748, 10.465, 17.24], [7.884, 6.594, 11.461], [9.976, 4.324, 5.784], [4.895, 9.647, 8.504], [7.15, 6.618, 8.417], [6.222, 2.207, 5.623], [8.673, 9.913, 15.736], [9.436, 6.035, 11.724], [7.487, 4.775, 5.351], [0.604, 3.731, 7.908], [3.409, 4.463, 6.343], [5.507, 8.925, 7.186], [6.265, 3.812, 5.909], [6.298, 4.055, 11.505], [0.658, 7.51, 13.239], [0.049, 7.833, 8.206], [8.524, 1.578, 10.933], [2.859, 7.511, 6.804], [1.113, 7.212, 10.621], [9.984, 9.557, 6.205], [7.365, 0.825, 17.489], [9.77, 0.587, 6.697], [8.773, 3.676, 22.635], [1.78, 8.927, 22.642], [7.024, 10.341, 23.121], [3.524, 1.281, 24.649], [0.016, 3.042, 12.213], [3.516, 0.48, 19.07], [8.492, 3.138, 20.636], [5.275, 2.428, 24.223], [7.05, 7.653, 20.214], [0.097, 10.078, 20.981], [3.529, 8.972, 24.6], [2.253, 8.515, 17.285], [8.814, 9.325, 18.474], [1.777, 6.205, 22.833], [7.026, 6.532, 24.645], [1.592, 7.305, 18.817], [7.025, 5.091, 23.119], [1.776, 3.677, 22.638], [8.116, 10.393, 12.867], [5.278, 3.674, 22.636], [3.525, 10.34, 23.124], [1.904, 4.612, 18.709], [8.775, 8.925, 22.639], [6.704, 1.006, 19.458], [0.027, 6.532, 24.647], [5.274, 0.954, 22.835], [7.026, 1.282, 24.645], [3.471, 10.054, 20.92], [3.364, 5.978, 18.955], [3.343, 10.194, 17.179], [8.774, 2.429, 24.22], [3.527, 3.723, 24.594], [3.535, 4.631, 20.89], [1.778, 7.676, 24.225], [1.776, 0.955, 22.834], [0.025, 1.283, 24.647], [3.527, 6.53, 24.645], [4.852, 2.01, 19.349], [1.085, 8.404, 15.681], [6.968, 10.066, 21.018], [0.026, 10.342, 23.123], [3.526, 5.091, 23.119], [8.651, 8.84, 20.459], [6.798, 2.215, 21.146], [5.349, 8.625, 20.594], [1.654, 3.681, 20.484], [7.267, 3.22, 18.964], [10.48, 2.522, 20.546], [6.122, 8.649, 14.705], [5.276, 7.677, 24.221], [1.776, 2.428, 24.223], [0.025, 8.973, 24.598], [5.524, 3.82, 20.342], [3.644, 7.482, 20.354], [10.26, 7.65, 20.618], [8.776, 0.952, 22.832], [1.602, 8.504, 20.54], [5.274, 8.926, 22.636], [7.936, 8.818, 14.173], [7.136, 4.812, 21.028], [5.276, 6.203, 22.83], [2.057, 1.872, 19.408], [7.023, 8.974, 24.595], [1.639, 9.79, 18.959], [7.026, 3.725, 24.597], [5.093, 5.048, 18.775], [0.023, 3.724, 24.594], [0.025, 5.092, 23.12], [8.776, 7.677, 24.224], [8.776, 6.204, 22.833], [0.149, 4.929, 21.004], [0.195, 0.873, 19.396], [5.353, 9.886, 19.041], [3.638, 7.098, 17.248], [7.812, 3.674, 11.982], [8.703, 1.143, 19.814], [3.74, 5.513, 14.664], [5.254, 0.367, 15.292], [9.931, 5.99, 19.017], [0.369, 3.975, 16.66], [6.764, 7.153, 17.26], [7.085, 3.17, 16.677], [0.995, 0.463, 14.075], [4.614, 8.462, 11.883]]}, "structure_after_r2SCAN": {"cell_angstrom": [10.5, 10.5, 30.0], "elements": "O O O O O O Si O Si Si Si O O O O O Si Si Si O O O O O O Si Si Si O O O Si O O O O Si O O O O Si O O O O Si Si O O Si Si O O Si O O O O O Si Si Si Si O O O Si O O O Si O O Hf O O Hf Hf Hf O O O Hf O O O O Hf O O O Hf O O Hf O O O O Hf O Hf O O Hf O O O O O O Hf Hf Hf O Hf Hf O O O Hf Hf O Hf O O O Hf O Hf O O O O O O O O Hf Hf O O Hf O O O O Cs Tl Tl Tl Cs Tl Cs Cs", "tags": "010001100100101110101101100111011110100001101111011100001100000110101010222211121121122122122121222111221222211122111111122211121211212121222211111111111111", "positions_angstrom": [[2.609, 7.785, 8.388], [8.916, 7.474, 14.769], [5.663, 5.964, 8.605], [4.306, 8.141, 6.44], [8.296, 1.01, 6.276], [7.541, 7.988, 12.19], [8.126, 0.061, 11.283], [8.242, 5.737, 7.6], [5.286, 4.387, 8.539], [1.455, 3.784, 11.793], [10.488, 8.053, 6.554], [6.395, 3.799, 7.529], [4.066, 0.694, 12.851], [2.153, 3.563, 5.82], [5.686, 3.828, 9.995], [1.315, 9.68, 9.586], [4.153, 1.915, 11.887], [8.825, 5.439, 6.114], [1.255, 8.087, 9.251], [3.838, 4.085, 7.877], [4.605, 1.282, 10.328], [5.232, 3.129, 12.322], [0.274, 1.742, 6.11], [1.386, 5.29, 12.429], [0.74, 6.145, 15.425], [6.728, 1.001, 6.607], [0.624, 3.317, 6.354], [0.032, 7.423, 14.801], [7.8, 6.879, 9.846], [9.517, 9.917, 10.638], [6.477, 1.127, 8.234], [5.637, 0.371, 9.412], [2.718, 2.826, 12.086], [6.753, 10.222, 10.43], [6.46, 5.673, 11.751], [6.797, 8.0, 7.624], [0.446, 3.227, 9.399], [1.538, 8.068, 6.036], [9.853, 0.628, 8.304], [2.889, 5.972, 6.364], [6.051, 10.086, 6.183], [0.404, 6.563, 11.976], [9.458, 3.677, 9.868], [4.785, 4.361, 5.46], [9.416, 1.102, 17.285], [0.742, 1.697, 9.957], [9.065, 3.029, 11.302], [0.074, 0.223, 9.681], [9.567, 6.902, 5.816], [1.522, 4.102, 10.21], [8.064, 10.68, 17.156], [7.819, 6.628, 11.446], [9.976, 4.324, 5.784], [4.895, 9.647, 8.504], [7.15, 6.618, 8.417], [6.222, 2.207, 5.623], [7.957, 10.034, 15.695], [9.358, 6.073, 11.754], [7.487, 4.775, 5.351], [0.604, 3.731, 7.908], [3.409, 4.463, 6.343], [5.507, 8.925, 7.186], [6.265, 3.812, 5.909], [6.271, 4.065, 11.502], [0.537, 7.611, 13.196], [0.049, 7.833, 8.206], [8.507, 1.592, 10.919], [2.859, 7.511, 6.804], [1.069, 7.225, 10.616], [9.984, 9.557, 6.205], [6.721, 1.097, 17.399], [9.77, 0.587, 6.697], [8.041, 4.021, 22.549], [1.048, 9.272, 22.556], [6.291, 10.686, 23.034], [2.791, 1.626, 24.563], [-0.033, 3.108, 12.193], [2.824, 0.867, 19.03], [7.787, 3.596, 20.5], [4.543, 2.773, 24.137], [6.378, 8.087, 20.125], [-0.543, 10.516, 20.899], [2.797, 9.317, 24.514], [1.667, 8.908, 17.231], [8.16, 9.57, 18.372], [1.044, 6.55, 22.746], [6.294, 6.876, 24.558], [0.952, 7.682, 18.731], [6.293, 5.435, 23.032], [1.044, 4.022, 22.551], [8.021, 10.458, 12.866], [4.546, 4.019, 22.55], [2.792, 10.685, 23.037], [1.266, 4.986, 18.64], [8.043, 9.27, 22.552], [6.021, 1.371, 19.37], [-0.705, 6.876, 24.56], [4.542, 1.298, 22.748], [6.294, 1.627, 24.558], [2.76, 10.398, 20.842], [2.706, 6.371, 18.934], [2.647, 10.651, 17.107], [8.042, 2.773, 24.134], [2.794, 4.068, 24.508], [2.783, 5.0, 20.808], [1.045, 8.021, 24.138], [1.044, 1.3, 22.748], [-0.707, 1.628, 24.561], [2.795, 6.874, 24.559], [4.149, 2.39, 19.264], [0.633, 8.761, 15.558], [6.198, 10.454, 20.952], [-0.707, 10.687, 23.036], [2.794, 5.435, 23.032], [7.972, 9.304, 20.391], [6.114, 2.599, 21.018], [4.663, 9.002, 20.516], [0.887, 4.049, 20.357], [6.601, 3.48, 18.822], [9.598, 3.231, 19.507], [5.767, 8.5, 14.467], [4.544, 8.022, 24.134], [1.043, 2.773, 24.136], [-0.708, 9.318, 24.512], [4.76, 4.15, 20.285], [2.96, 7.842, 20.337], [9.565, 8.071, 20.52], [8.043, 1.297, 22.746], [0.898, 8.908, 20.458], [4.542, 9.27, 22.549], [7.584, 8.837, 14.077], [6.42, 5.16, 20.897], [4.544, 6.547, 22.744], [1.351, 2.165, 19.656], [6.291, 9.319, 24.508], [0.953, 10.17, 18.846], [6.293, 4.069, 24.51], [4.403, 5.386, 18.722], [-0.71, 4.069, 24.507], [-0.707, 5.437, 23.033], [8.044, 8.022, 24.137], [8.044, 6.549, 22.746], [-0.686, 5.214, 20.945], [-0.523, 1.255, 19.228], [4.636, 10.283, 18.961], [3.112, 7.567, 17.289], [7.779, 3.68, 11.985], [8.037, 1.296, 19.846], [3.598, 5.978, 14.77], [4.803, 0.308, 15.234], [9.282, 6.398, 18.866], [-0.022, 4.287, 16.578], [6.168, 7.368, 17.274], [6.916, 3.431, 16.564], [0.122, 0.945, 14.492], [4.409, 8.514, 11.751]]}, "run_times": ["melt and quench of 2 cells with the learned potential PET-MAD, 64 runs (156 atoms): 1,880 to 4,487 s each on 4 vCPUs (AMD EPYC, Intel Xeon).", "r²SCAN relaxation, 124 runs (156 atoms): 123 to 1,184 s each on 16 vCPUs (AMD EPYC, Intel Xeon).", "HSE06 single point, 4 runs (156 atoms): 455 to 1,571 s each on 16 vCPUs (AMD EPYC, Intel Xeon)."]}